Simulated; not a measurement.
{"formula": "ScPd4Au5", "space_group": "P-1", "property": "plasma frequency and Fermi velocity", "method": {"name": "r²SCAN", "program": "The DFT code and BoltzTraP2 26.3.1", "known_error": "In our tests on 28 metals, its plasma frequencies missed the measured ones by 13% in the median and were mostly too high, most of all in the magnets Fe and FeSn, at 1.7 and 2.6 times the measured."}, "notes": ["BoltzTraP2 interpolated the bands from 1711 irreducible k-points. The sums over the Fermi surface are at 300 K, without spin–orbit coupling. The plasma frequency is Drude's, unscreened. All electrons are taken to have one mean free path λ, which isn't calculated. Correlations that make electrons heavier are left out."], "values": {"plasma_frequency_eV": 4.76, "rms_fermi_velocity_1e5_m_per_s": 6.95, "resistivity_times_mean_free_path_1e-16_ohm_m2": 15.8, "lowest_plasma_frequency_eV": 4.09, "highest_plasma_frequency_eV": 5.55, "resistivity_times_mean_free_path_along_best_axis_1e-16_ohm_m2": 12.2, "resistivity_times_mean_free_path_along_worst_axis_1e-16_ohm_m2": 20.5}, "structure": {"cell": {"a": 4.88, "b": 5.715, "c": 6.449, "alpha": 76.22, "beta": 74.9, "gamma": 75.72}, "sites": [["Sc", "1a", 0, 0, 0], ["Pd", "2i", 0.1965, 0.2948, 0.6073], ["Pd", "2i", 0.3966, 0.1012, 0.2004], ["Au", "1c", 0, 0.5, 0], ["Au", "2i", 0.2033, 0.8012, 0.5967], ["Au", "2i", 0.399, 0.6056, 0.1993]], "relaxed_in": "r²SCAN", "starting_structure": "a calculated one from the Alexandria database"}, "ground_state": {"method": "r²SCAN", "program": "dft", "energy_above_hull_meV_per_atom": 15, "magnetic_order": "none"}, "notes_on_the_results": {"notes": ["The plasma frequency is 5.55 eV at 17° from [110], 4.54 at 4° from [1−10] and 4.09 at 3° from c, with a root mean square of 4.76. On their own k-mesh, these sums have 0.30 states per eV and atom at the Fermi level.", "The resistivity times λ is 12.2 × 10⁻¹⁶ Ω m² at 18° from [110], 17.0 at 2° from [1−10] and 20.5 at 3° from c, with a harmonic mean of 15.8."]}, "run_times": {"this_property": ["r²SCAN single point with band energies, 6 runs (10 atoms, 288 k-points): from 12 s (bands at 246 k-points) to 36 s (bands at 632 k-points) on 16 vCPUs (AMD EPYC), summing to 2.7 min.", "BoltzTraP2, band interpolation and Boltzmann transport, 3 runs (10 atoms, 5 bands): from 5 s (246 irreducible k-points) to 14 s (1,711 irreducible k-points) on 4 vCPUs (AMD EPYC), summing to 25 s.", "Together these used 45 vCPU-minutes."]}}